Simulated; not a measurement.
{"capacitor": "A film of polar (Pca2₁) HfO₂ (001), 8 cation planes thick, at the polar bulk's lattice, between Cu(111) electrodes", "model": "It's a periodic stack at 0 K, which starts as one domain with abrupt, coherent interfaces, though the search may move their outermost anions. One slab of the electrode joins the film's top to the next image's bottom, which shorts the capacitor. The cell's area is 78.5 Å², each plane has 6 of the film's cations, and the electrodes are strained onto it. Unless a change is named, the film starts stoichiometric, with each face ending in half of a plane of O, one for each outermost cation. Polarisation is counted from the cubic fluorite's, with every O kept between its two planes of cations.", "method": "Plane-wave PAW DFT in VASP 6.6.1 at 520 eV, with 3 irreducible k-points, Gaussian smearing of 0.15 eV and no spin. For each face the learned potential PET-MAD proposed structures, from a basin-hopping search of the registry and the outermost atoms' places, at one orientation of the electrode. Where it found several low ones, they were ranked by three DFT steps each, in a film of 6 cation planes whose middle was held as in the bulk. The whole stack's atoms and its third cell vector were then relaxed in r²SCAN+rVV10, with PET-MAD proposing the steps. Every other method is a single point on that structure. A barrier is the distance from the Fermi level to the film's band edge, extrapolated to its outermost cations along the straight line of the electrostatic potential at its middle's atoms, whose slope is the field. In a polar (001) fluorite that line is fitted with a tail from each face, which falls to 31% a plane, so its field is the one that the middle would have without the faces' distortions. r²SCAN+rVV10's edges are those of a crystal that repeats the film's middle, on a Γ-centred mesh and without spin–orbit coupling. Each other method's edges are those, moved by its difference from r²SCAN+rVV10 in the bulk. r²SCAN+rVV10, PBEsol, LDA and RPBE, whose gaps are too small, are each self-consistent in the whole stack. The values with HSE06's edges keep r²SCAN+rVV10's potential and Fermi level in the stack. The polarisation is the Berry phase of the crystal that repeats the middle, and the displacement field adds the electrons' response to the film's field, by PBEsol's optical permittivity. A layer's offset is null where it lacks a fifth or more of the bulk's anions. A contact is a pair within 1.2 times the sum of its covalent radii, and isn't a bond where anions lie between two metals.", "known_errors": "These ideal interfaces miss our marks against measured ones, which are rough, oxidised and full of defects. Our 52 barriers with HSE06's edges are a mean of 0.6 eV (28%) off, counting three that we couldn't calculate as wholly wrong, and their changes between electrodes 0.47 eV (94%), with 71% of signs right. In GaN the Fermi level always came out too near the valence band, by up to 1.2 eV. In our own tests, HSE06 in the whole stack differed from its edges alone by a mean of 0.15 eV, and by up to 0.7 (25%). An electrode twice as thick moved two stacks' barriers by up to 0.07 eV (3%), and Quantum ESPRESSO matched VASP's PBEsol barriers to a mean of 0.01 eV (under 1%). The barriers' changes on switching also miss our mark. Eight are a mean of 0.7 eV (130%) from measured ones, which is worse than guessing no change. SrRuO₃'s screening length on BaTiO₃ is 2.1 and 3.4 times two measured ones. An electrode twice as thick moved two stacks' changes by 0.05 eV (14 and 10%). Faces of nearly the same energy can have very different barriers, and the search can miss a lower one. Between HfO₂, Hf₀.₅Zr₀.₅O₂ and ZrO₂ on one electrode, beyond the usual shift between those films, 30% of the barriers differed by over 0.25 eV (14% of their mean), and the worst by 2.5 eV, which can reverse the change on switching. So such a difference may come from the face that was found, and not from the film or electrode.", "numerical_checks": "The relaxation took 6 DFT points, and left a largest force of 0.020 eV/Å. With the faces' tails fitted, r²SCAN+rVV10's voltage across the film, as the top's barrier less the bottom's, is 0.60 V, where a plain line gives 0.25. A single point with spin ended with no moment over 0.05 µB. A finer k-mesh moves PBEsol's barriers by up to 0.018 eV (0.4% of its gap), and the voltage across the film from 0.567 to 0.575 V (by 1%).", "doubts": ["The electrode is strained by up to 5.3%."], "the_film's_bulk": {"lattice": "stress-free", "atoms_in_its_cell": 12, "that_cell's_r²SCAN+rVV10_edges_A": [5.221, 5.012, 5.035], "angles_deg": [90.0, 90.0, 90.0], "gaps_eV": {"r²SCAN+rVV10": 4.95, "PBEsol": 4.36, "LDA": 4.28, "RPBE": 4.54, "TASK": 5.82, "HSE06": 6.12}, "the_polar_phase's_r²SCAN+rVV10_polarisation_across_the_film_uC_per_cm2": 54.8, "its_PBEsol_optical_permittivity": 5.0}, "the_electrodes": {"crystal": "fcc Cu", "face": "Cu(111)", "r²SCAN+rVV10_bulk_a_b_c_A": [3.569, 3.569, 3.569], "principal_strains_to_fit_the_film_percent": [0.2, -5.3], "atomic_planes": 5, "atoms_in_its_first_plane": {"Cu": 15}}, "on_switching": {"about": "The downward state is the upward one inverted. Each polarity has its own lowest interfaces, so these include any change in their bonding or registry, which a real electrode may not follow. The effective screening length is ε₀ times the barrier's change over the displacement field's, and is negative where that bonding outweighs the imperfect screening.", "either_electrode": {"electron_barrier_with_the_polarisation_pointing_away_less_towards_it_eV": {"r²SCAN+rVV10": -0.6, "PBEsol": -0.57, "LDA": -0.54, "RPBE": -0.57, "the_methods_agree_in_sign": "yes", "PBEsol_on_a_finer_k-mesh": -0.57}, "r²SCAN+rVV10_effective_screening_length_A": -0.044}}, "polarised_upwards": {"outcome": "It stays polar, with 108% of the bulk's polarisation across its middle.", "between_the_outermost_cation_planes_A": 17.42, "barriers_at_the_bottom_and_top_eV": {"HSE06's edges on r²SCAN+rVV10's line-up": {"for_electrons": [2.84, 3.43], "for_holes": [3.34, 2.74]}, "r²SCAN+rVV10": {"for_electrons": [2.41, 3.01], "for_holes": [2.59, 1.99]}, "PBEsol": {"for_electrons": [2.11, 2.68], "for_holes": [2.31, 1.74]}, "LDA": {"for_electrons": [2.03, 2.57], "for_holes": [2.3, 1.77]}, "RPBE": {"for_electrons": [2.23, 2.8], "for_holes": [2.37, 1.79]}, "PBEsol_on_a_finer_k-mesh": {"for_electrons": [2.09, 2.67], "for_holes": [2.33, 1.75]}}, "upward_field_in_the_film_MV_per_cm": {"r²SCAN+rVV10": 3.4, "PBEsol": 3.3, "LDA": 3.1, "RPBE": 3.3}, "r²SCAN+rVV10_in_the_middle": {"upward_polarisation_of_its_structure_at_no_field_uC_per_cm2": 59.0, "upward_displacement_field_uC_per_cm2": 60.6, "strain_across_the_film_percent": -0.3}, "r²SCAN+rVV10_cation_planes_from_the_bottom": {"height_A": [0.0, 2.51, 5.04, 7.55, 10.07, 12.57, 15.06, 17.42], "cations'_offset_above_their_layer's_anions_A": [null, 0.29, 0.31, 0.31, 0.31, 0.32, 0.35, null], "that_offset_in_the_bulk_A": [0.29, 0.29, 0.29, 0.29, 0.29, 0.29, 0.29, 0.29], "states_at_the_Fermi_level_per_eV_and_cation": [0.052, 0.0025, 0.00017, 1.8e-05, 5.1e-05, 0.00056, 0.0057, 0.12], "cations'_mean_Bader_charge_e": [2.58, 2.67, 2.66, 2.67, 2.67, 2.67, 2.66, 2.48]}, "r²SCAN+rVV10_interfaces": {"bottom": {"outermost_cations_to_the_electrode's_first_plane_A": 2.83, "that_plane's_buckling_A": 0.4, "outermost_non-metals'_heights_beyond_those_cations_A": {"O": [1.2, 1.21, 1.21, 1.23, 1.23, 1.35]}, "contacts_from_the_film_to_the_electrode": [{"pair": "O–Cu", "per_nm2": 17.8, "shortest_and_mean_A": [1.98, 2.1]}, {"pair": "Hf–Cu", "per_nm2": 30.6, "shortest_and_mean_A": [2.88, 3.35]}], "Bader_charge_of_the_electrode's_nearer_half_e_per_nm2": 2.36, "outermost_non-metals'_mean_Bader_charges_e": {"O": -1.26}, "search": "PET-MAD relaxed 192 structures, and DFT tried 4. In J/m² over the chosen one they had 0.00, 0.00, 0.02, 0.04 in r²SCAN+rVV10, roughly, and -0.00, 0.00, 0.02, 0.02 on PET-MAD."}, "top": {"outermost_cations_to_the_electrode's_first_plane_A": 2.56, "that_plane's_buckling_A": 0.56, "outermost_non-metals'_heights_beyond_those_cations_A": {"O": [0.02, 0.18, 0.2, 0.23, 0.39, 0.4]}, "contacts_from_the_film_to_the_electrode": [{"pair": "O–Cu", "per_nm2": 5.1, "shortest_and_mean_A": [2.13, 2.21]}, {"pair": "Hf–Cu", "per_nm2": 34.4, "shortest_and_mean_A": [2.76, 3.17]}], "Bader_charge_of_the_electrode's_nearer_half_e_per_nm2": -1.76, "outermost_non-metals'_mean_Bader_charges_e": {"O": -1.27}, "search": "PET-MAD relaxed 192 structures, and DFT tried 4. In J/m² over the chosen one they had 0.00, 0.23, 0.20, 0.21 in r²SCAN+rVV10, roughly, and 0.00, 0.17, 0.18, 0.19 on PET-MAD."}}, "r²SCAN+rVV10_structure": {"formula": "O96Hf48Cu75", "cell_A": [[5.221, 5.012, 0.0], [-5.221, 10.024, 0.0], [0.588, 0.333, 31.211]], "only_these_atoms_are_printed": "those from 0.7 Å inside the outermost cations' planes to 3.7 Å outside", "atoms_x_y_z_A": "Cu -2.66 6.64 -2.99; Cu -1.95 4.31 -2.98; Cu -0.94 8.35 -2.98; Cu -3.43 9.04 -2.94; Cu 4.60 4.69 -2.92; Cu -0.19 6.00 -2.89; Cu 0.84 9.99 -2.87; Cu 1.52 7.64 -2.85; Cu 2.90 2.93 -2.83; Cu 1.13 1.33 -2.77; Cu 3.94 6.99 -2.76; Cu 0.48 3.66 -2.76; Cu 0.14 12.29 -2.72; Cu 2.18 5.33 -2.61; Cu -1.65 10.66 -2.59; O -1.47 6.37 -1.35; O -1.17 3.52 -1.23; O 3.52 3.98 -1.23; O -1.53 9.11 -1.21; O -4.23 8.48 -1.21; O 1.27 8.88 -1.20; Hf -2.62 7.67 -0.06; Hf -0.09 14.85 -0.03; Hf -0.39 5.12 -0.02; Hf 2.56 2.59 0.01; Hf 2.54 7.69 0.04; Hf -0.04 9.88 0.06; O 0.81 1.58 0.53; O 0.80 6.62 0.65; O 3.44 5.99 0.66; O 0.86 11.60 0.66; Hf 0.22 12.47 17.38; Hf -2.36 10.00 17.41; Hf -2.39 5.00 17.43; Hf 0.22 7.46 17.43; Hf 2.83 4.98 17.44; O -0.44 10.62 17.44; Hf 0.24 2.44 17.45; O -0.47 5.60 17.60; O -3.09 6.85 17.63; O -3.07 11.82 17.66; O 2.07 6.77 17.81; O 4.69 5.67 17.83; Cu -0.04 4.76 19.62; Cu -3.20 7.71 19.74; Cu 1.74 6.44 19.89; Cu 4.21 5.76 19.95; Cu 3.47 8.14 19.95; Cu -2.18 11.76 19.96; Cu 0.97 8.75 20.00; Cu -0.42 13.40 20.01; Cu -1.46 9.36 20.02; Cu 0.25 11.06 20.03; Cu -3.85 10.03 20.05; Cu 2.40 4.09 20.06; Cu -0.76 7.08 20.08; Cu -2.53 5.37 20.16; Cu 0.64 2.49 20.18"}}, "run_times": ["r²SCAN+rVV10 relaxation of the film's bulk crystal in VASP (12 atoms): 678 s on 32 vCPUs (AMD EPYC).", "r²SCAN+rVV10, PBEsol, LDA, RPBE, TASK band edges of the film's bulk crystal in VASP (12 atoms): 100 s on 32 vCPUs (AMD EPYC).", "HSE06 band edges of the film's bulk crystal in VASP (12 atoms): 1,671 s on 32 vCPUs (AMD EPYC).", "r²SCAN+rVV10 Berry phases and PBEsol optical permittivity of the film's bulk crystal in VASP (12 atoms): 1,045 s on 32 vCPUs (AMD EPYC).", "r²SCAN+rVV10 relaxation of an electrode's bulk crystal in VASP (4 atoms): 247 s on 16 vCPUs (AMD EPYC).", "search for an interface's structure with the learned potential PET-MAD, 2 runs (147 atoms): 733 to 831 s each on 32 vCPUs (AMD EPYC, Intel Xeon).", "first relaxation of a capacitor with the learned potential PET-MAD, 8 runs (183 to 219 atoms): 17 to 26 s each on 8 vCPUs (AMD EPYC, Intel Xeon).", "r²SCAN+rVV10 relaxation of a capacitor in VASP, with steps from PET-MAD, 8 runs (183 to 219 atoms): 4,176 to 10,518 s each on 32 vCPUs (AMD EPYC, Intel Xeon).", "r²SCAN+rVV10 single point of a capacitor in VASP, with Bader charges by critic2 (219 atoms): 5,841 s on 32 vCPUs (Intel Xeon).", "PBEsol, LDA, RPBE single points of a capacitor in VASP (219 atoms): 3,869 s on 32 vCPUs (Intel Xeon).", "PBEsol single point of a capacitor in VASP (219 atoms): 2,183 s on 32 vCPUs (AMD EPYC).", "r²SCAN+rVV10 single point of a capacitor with spin in VASP (219 atoms): 7,157 s on 32 vCPUs (AMD EPYC).", "single points of a capacitor in VASP, with no result: 4,032 s on 32 vCPUs (AMD EPYC).", "r²SCAN+rVV10 band edges and Berry phase of a crystal that repeats the film's middle in VASP (12 atoms): 97 s on 32 vCPUs (AMD EPYC)."]}